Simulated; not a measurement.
{"formula": "RuP2", "space_group": "Pnnm", "property": "relaxed structure and ground state", "method": {"name": "PBE", "program": "dft", "in_general": "The crystal is relaxed with density functional theory in a plane-wave PAW code, using PBE, a GGA functional, with spin. DFT starts from a learned potential's guess (PET-MAD or PET-OMat) where that lies near the starting structure, and from the starting structure too where the guess goes far. A few collinear magnetic orders are tried wherever a moment survives, and the relaxation keeps the starting symmetry unless such an order lowers it. All this is at 0 K, for perfectly ordered crystals, without zero-point energy, spin–orbit coupling, a Hubbard U or long-range dispersion forces."}, "structure": {"cell": {"a": 5.14, "b": 5.921, "c": 2.9}, "sites": [["Ru", "2a", 0, 0, 0], ["P", "4g", 0.1624, 0.3726, 0]], "relaxed_in": "PBE", "starting_structure": "a measured one from the Crystallography Open Database", "before_relaxation": {"space_group": "Pnnm", "cell": {"a": 5.117, "b": 5.892, "c": 2.871}, "sites": [["Ru", "2a", 0, 0, 0], ["P", "4g", 0.1617, 0.3727, 0]]}}, "values": {"volume_Å3_per_atom": 14.71, "density_g_per_cm3": 6.13, "formation_energy_eV_per_atom": -0.635, "band_gap_eV": 0.49, "least_direct_gap_eV": 0.95, "magnetic_order": "none"}, "measured": ["Measured at an unlisted temperature: a = 5.117 Å, b = 5.892 Å and c = 2.871 Å (Acta Chemica Scandinavica A 31, 253, 1977; COD 9009913). The relaxed volume is 2.0% larger. In the measured cell, the relaxed fractional coordinates put every atom within 0.01 Å of its measured place."], "notes_on_the_results": {"notes": ["Relaxed RuP₂: space group Pnnm, 6 atoms in the primitive cell, 14.71 Å³ per atom, 6.13 g/cm³", "Neighbours: Ru has 6 P (2 at 2.36 and 4 at 2.38 Å) and 2 Ru at 2.90 Å [RuP₆ octahedron, angles 75 to 105°]. P has 1 P at 2.25 Å and 3 Ru (1 at 2.36 and 2 at 2.38 Å).", "Formation energy: −0.635 eV per atom, from hcp Ru (space group P6_3/mmc) and black P (space group Cmce; measured enthalpies start from red P or else from white P, which lies higher).", "Magnetism: no moments survive from a start with parallel spins.", "Band gap (PBE): 0.49 eV, indirect, from a point near k = (0.5, 0.5, 0.14) to a point near k = (0, 0, 0.22). The least direct gap is 0.95 eV, at a point near k = (0, 0.26, 0.24). Here k is in the reciprocal axes of the conventional cell."]}, "run_times": {"this_calculation": ["PBE single point, 3 runs (6 atoms): from 5 s (108 k-points, spin-polarised) to 7 s (480 k-points) on 4 vCPUs (Intel Xeon), summing to 17 s.", "PBE relaxation (6 atoms, 216 k-points, 6 steps): 8 s on 4 vCPUs (Intel Xeon).", "PBE single point with band energies, 5 runs (6 atoms, 270 k-points): from 6 s (bands at 10 k-points) to 10 s (bands at 248 k-points) on 4 vCPUs (Intel Xeon), summing to 39 s.", "Together these used 4.3 vCPU-minutes."]}}